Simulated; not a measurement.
{"formula": "Ca2(BO3)Cl", "space_group": "P2_1/c", "property": "dielectric response", "method": {"name": "r²SCAN perturbation theory, at 0 K", "program": "dft", "known_error": "In our tests against measurements, in r²SCAN, electronic permittivities of main-group and closed-shell compounds were typically 4% too high (65 crystals), and static ones under 20 were 4% off (85, mostly measured at room temperature)."}, "notes": ["The indices and the reflectance, at normal incidence, hold well below the gap and above the vibrations, and the polarisability is by Clausius and Mossotti's relation. A single permittivity is a mean over directions, and the single index and the reflectance follow from the mean electronic permittivity. The principal indices are listed lowest first, and the birefringence is their spread.", "Tensors have x along a and y in the plane of a and b, and a Born tensor is that of the atom at its site's listed position, with a row for each direction of the field. An element's sites are numbered in the structure's order.", "The listed frequencies are harmonic, at Γ and transverse, with each degenerate set given once. Stability away from Γ wasn't calculated.", "The remaining notes are on the crystal's structure and ground state.", "The gap in r²SCAN is typically 20 to 30% too narrow, by our tests."], "values": {"static_permittivity": 7.37, "electronic_permittivity": 2.9, "ionic_permittivity": 4.47, "refractive_index": 1.7, "principal_refractive_indices": [1.67, 1.715, 1.725], "birefringence": 0.055, "reflectance_below_the_gap": 0.068, "electronic_polarisability_Å3_per_formula_unit": 9.65, "static_permittivity_tensor": [[7.7, 0, -0.35], [0, 7.5, 0], [-0.35, 0, 6.91]], "electronic_permittivity_tensor": [[2.89, 0, -0.07], [0, 2.98, 0], [-0.07, 0, 2.84]], "born_charges_e": [{"site": "Ca1", "mean": 2.38, "tensor": [[2.32, 0.06, 0.04], [0.02, 2.4, 0.05], [0.08, -0.03, 2.43]]}, {"site": "Ca2", "mean": 2.36, "tensor": [[2.48, -0.06, 0], [-0.02, 2.34, -0.12], [0, -0.07, 2.25]]}, {"site": "B", "mean": 2.01, "tensor": [[1.48, -0.07, -0.98], [-0.13, 2.87, -0.06], [-1.02, -0.07, 1.67]]}, {"site": "O1", "mean": -1.83, "tensor": [[-1.6, 0.05, 0.57], [0.08, -1.8, -0.03], [0.52, 0.03, -2.1]]}, {"site": "O2", "mean": -1.88, "tensor": [[-1.73, 0.31, 0.16], [0.3, -2.23, -0.39], [0.19, -0.36, -1.68]]}, {"site": "O3", "mean": -1.87, "tensor": [[-1.68, -0.34, 0.17], [-0.37, -2.35, 0.36], [0.19, 0.3, -1.58]]}, {"site": "Cl", "mean": -1.17, "tensor": [[-1.27, 0, 0.04], [-0.01, -1.24, 0.01], [0.04, 0.02, -0.99]]}], "infrared_active_frequencies_cm-1": [93, 108, 112, 124, 131, 143, 144, 156, 180, 183, 193, 214, 216, 228, 243, 249, 268, 272, 286, 301, 303, 314, 316, 333, 350, 352, 369, 569, 575, 628, 631, 750, 753, 931, 932, 1200, 1240, 1267, 1345], "permittivity_that_each_adds": [0.02, 0.03, 0.04, 0.04, 0.48, 0.27, 0.02, 0.01, 0.28, 0.07, 0.07, 0.0, 0.1, 0.09, 0.1, 0.01, 0.66, 0.06, 0.31, 0.39, 0.7, 0.0, 0.1, 0.15, 0.05, 0.02, 0.07, 0.0, 0.01, 0.0, 0.0, 0.06, 0.0, 0.0, 0.0, 0.13, 0.0, 0.13, 0.0], "other_optical_frequencies_cm-1": [60, 91, 113, 117, 124, 139, 140, 144, 154, 155, 164, 183, 207, 213, 216, 222, 242, 243, 260, 262, 270, 279, 285, 308, 308, 327, 328, 358, 364, 365, 568, 578, 634, 638, 752, 760, 930, 932, 1221, 1234, 1269, 1347], "highest_polar_longitudinal_frequency_cm-1": 1353}, "structure": {"cell": {"a": 3.937, "b": 8.69, "c": 12.383, "beta": 100.43}, "sites": [["Ca", "4e", 0.1703, 0.1205, 0.1169], ["Ca", "4e", 0.2049, 0.6179, 0.1389], ["B", "4e", 0.2095, 0.1337, 0.8442], ["O", "4e", 0.0166, 0.1403, 0.9273], ["O", "4e", 0.2761, 0.2299, 0.2954], ["O", "4e", 0.3013, 0.5098, 0.3117], ["Cl", "4e", 0.3033, 0.6267, 0.9119]], "relaxed_in": "r²SCAN", "starting_structure": "a measured one from the Crystallography Open Database"}, "ground_state": {"method": "r²SCAN", "program": "dft", "energy_above_hull_meV_per_atom": 0, "magnetic_order": "none"}, "notes_on_the_results": {"notes": ["Of the 4.47 that the ions add to the mean permittivity, 0.70 comes from the vibration at 303 cm⁻¹ (kinetic energy 51% O and 43% Ca), 0.66 from that at 268 cm⁻¹ (56% O and 36% Ca) and 0.48 from that at 131 cm⁻¹ (74% Cl and 17% Ca). The polar vibrations' mean frequency, weighted by what each adds and taken over inverse squares, is 217 cm⁻¹. That leaves out those under 124 cm⁻¹, which together add only 0.08.", "The lowest optical vibration's kinetic energy is 50% Ca, 28% O and 15% Cl, and the highest one's 73% B and 26% O.", "The structure's symmetry forbids piezoelectricity."]}, "run_times": {"this_property": ["r²SCAN DFPT Γ-point phonons, permittivity and Born charges with their ground state (28 atoms, 24 k-points, further k-points of its own for the field's response): 64 s on 16 vCPUs (AMD EPYC)."]}}